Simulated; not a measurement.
{"formula": "PbBiF5", "space_group": "P1", "property": "refractive index and optical absorption", "method": {"name": "r²SCAN with spin–orbit coupling, by independent particles, with the shift that would give HSE06's gap without the coupling, and without excitons, local fields or phonons", "program": "dft", "known_error": "In our tests it missed 15 measured gaps of compounds of Tl, Pb or Bi by 0.4 eV on average, mostly too low, and eight refractive indices were 4% too high."}, "notes": ["Each transition is smeared by 0.1 eV, which limits how well an onset is placed.", "In our tests on five halides of Tl or Pb, HSE06's gap with the coupling was 0.4 to 1.0 eV narrower than the measured one.", "The remaining notes are on the crystal's structure and ground state.", "Without spin–orbit coupling, the gap in r²SCAN of a compound of Pb, Bi or Po can be far wider than the real one, as it is in PbTe and Bi₂Te₃.", "With spin–orbit coupling a gap in r²SCAN is usually too narrow, so it needn't be nearer the real one than the gap without."], "values": {"refractive_index_at_long_wavelengths": 1.87, "electronic_permittivity": 3.48, "refractive_index_at_589_nm": 1.9, "refractive_index_at_589_nm_by_polarisation": {"at 54° from a": 1.89, "at 20° from b": 1.9, "at 5° from c": 1.93}, "birefringence_at_long_wavelengths": 0.035, "birefringence_at_589_nm": 0.04, "abbe_number": 32, "onset_of_direct_absorption_at_1_per_μm_eV": 5.01, "onset_above_band_gap_eV": 0.18, "onset_of_direct_absorption_at_10_per_μm_eV": 5.71, "direct_absorption_at_589_nm_per_μm": 0, "efficiency_of_an_ideal_solar_cell_0.5_μm_thick_by_direct_absorption_percent": 0.0}, "structure": {"cell": {"a": 4.085, "b": 4.306, "c": 7.076, "alpha": 91.45, "beta": 105.4, "gamma": 118.37}, "sites": [["Pb", "1a", 0, 0, 0], ["Bi", "1a", 0.89, 0.365, 0.5252], ["F", "1a", 0.262, 0.0734, 0.3624], ["F", "1a", 0.2951, 0.603, 0.9115], ["F", "1a", 0.5525, 0.2058, 0.737], ["F", "1a", 0.6951, 0.7739, 0.5406], ["F", "1a", 0.7882, 0.3339, 0.1829]], "relaxed_in": "r²SCAN", "starting_structure": "a calculated one from the Materials Project"}, "ground_state": {"method": "r²SCAN", "program": "dft", "energy_above_hull_meV_per_atom": 53, "magnetic_order": "none"}, "notes_on_the_results": {"notes": ["Every transition is moved up by 0.82 eV, which without the coupling would make the least direct gap 5.83 eV, as in HSE06. The coupling narrows r²SCAN's least direct gap by 0.86 eV, to 4.15 eV, which the shift makes 4.97 eV. It narrows r²SCAN's band gap by 0.91 eV, and the same change turns the 5.74 eV in HSE06 into 4.83 eV.", "Some polarisation reaches 1 per μm at 4.98 eV, and at 5.07 eV all of them do, a spread of 0.09 eV. The first polarisation lies at 44° from b and the last at 23° from a, 85° apart.", "Up to 12 eV, the mean ε₂, smoothed by 0.1 eV, has peaks of 5.1 at 6.2 eV, 4.9 at 8.4 eV and 4.5 at 9.8 eV.", "Without the coupling, by the same functional and shift, absorption would reach 1 per μm at 5.97 eV, which is 0.23 eV above its band gap of 5.74 eV; the spread between polarisations would be 0.24 eV; the index at 589 nm would be 1.86; the Abbe number would be 38.8; a film's efficiency would be 0.0%."]}, "run_times": {"this_property": ["r²SCAN single point, 2 runs (7 atoms): 18 s (96 k-points) and 52 s (420 k-points) on 4 vCPUs (Intel Xeon).", "HSE06 single point with band energies (7 atoms, 60 k-points, bands at 10 k-points): 17 s on 16 vCPUs (Intel Xeon).", "r²SCAN+SOC single point with band energies (7 atoms, 96 k-points, with a search for the band edges over many further k-points): 10 s on 16 vCPUs (AMD EPYC).", "r²SCAN+SOC single point with independent-particle optics (7 atoms, 126 k-points, 3,402-point k-mesh for the optics, 110 bands): 3.1 min on 16 vCPUs (AMD EPYC).", "r²SCAN single point with independent-particle optics (7 atoms, 126 k-points, 3,402-point k-mesh for the optics, 55 bands): 39 s on 16 vCPUs (AMD EPYC).", "r²SCAN single point with independent-particle optics (7 atoms, 168 k-points, 55 bands, k·p interpolation between the k-points): 73 s on 4 vCPUs (Intel Xeon).", "Together these used 78 vCPU-minutes."]}}